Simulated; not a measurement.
{"formula": "ZnNiTiO(PO4)2", "space_group": "Pnma", "property": "Bader charges", "method": {"name": "r²SCAN+U (U = 2.4 eV on Ni and 1.4 eV on Ti), with Bader's analysis of the density", "program": "our DFT code", "known_error": "In our tests on over 100 crystals, our DFT code's and VASP's mean charges of an element differed by 0.01 e in the median, and by about 0.3 e at most, in perchlorates, where our DFT code's match a calculation with all the electrons."}, "notes": ["Sites are numbered by element in the order of the structure's list, and are given only where an element's atoms differ by 0.05 e or more.", "A Bader charge is not an oxidation state: in a salt it's usually smaller, and in an alloy it also counts how the atoms share the space.", "Our own script averages the atoms' charges, and gives any maximum of the density on a bond between two like atoms of a non-metal or metalloid to those atoms.", "The remaining notes are on the crystal's structure and ground state.", "In our tests on oxides of divalent Mn or Ni, the gap in r²SCAN with a U was mostly too narrow, by up to 1.8 eV.", "r²SCAN+U can choose the wrong magnetic order, or give one to a crystal that really has none."], "caution": "The crystal's structure or ground state is in some doubt; see the notes after the results.", "structure": {"cell": {"a": 14.122, "b": 6.168, "c": 7.504}, "sites": [["Zn", "4c", 0.2094, 0.25, 0.1738], ["Ni", "4a", 0, 0, 0], ["Ti", "4c", 0.112, 0.25, 0.6604], ["P", "4c", 0.3023, 0.25, 0.5924], ["P", "4c", 0.4315, 0.25, 0.1443], ["O", "4c", 0.0092, 0.25, 0.4943], ["O", "4c", 0.046, 0.25, 0.8529], ["O", "4c", 0.2329, 0.25, 0.432], ["O", "4c", 0.2392, 0.25, 0.7603], ["O", "4c", 0.4768, 0.25, 0.3292], ["O", "8d", 0.1367, 0.5583, 0.6227], ["O", "8d", 0.1401, 0.535, 0.0974]], "relaxed_in": "r²SCAN+U (U = 2.4 eV on Ni and 1.4 eV on Ti)", "starting_structure": "a calculated one from the Alexandria database"}, "values": {"mean_charges_e": {"Zn": 1.46, "Ni": 1.43, "Ti": 2.39, "P": 3.88, "O": -1.45}, "charges_of_unlike_sites_e": {"P1": 3.85, "P2": 3.91, "O1": -1.5, "O2": -1.11, "O3": -1.51, "O4": -1.46, "O5": -1.52, "O6": -1.49, "O7": -1.48}, "mean_basin_volumes_Å3": {"Zn": 11.5, "Ni": 8.7, "Ti": 7.0, "P": 2.8, "O": 14.5}}, "ground_state": {"method": "r²SCAN+U", "program": "our DFT code", "energy_above_hull_meV_per_atom": 44, "magnetic_order": "ferromagnetic", "kind_of_order_is_decided_in_this_method": false}, "notes_on_the_results": {"notes": ["The remaining notes are on the crystal's structure and ground state.", "The magnetic order is undecided, since the lowest states are too close to rank with confidence."]}, "run_times": {"this_property": ["Our DFT code, r²SCAN+U single point with Bader charges (56 atoms, 60 k-points, spin-polarised): 4.2 min on 16 vCPUs (Intel Xeon)."]}}